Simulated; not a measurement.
{"fragment": "MoO2Cl2", "formula": "MoO2Cl2", "covered_by": "B*, 18 in the cell, or 16.2 a nm²", "face": "Mo(321)", "about": "Part of a network of reactions for the thermal atomic layer deposition of Mo on itself. The slab was cut from the crystal at rev-vdW-DF2's lattice (a = 3.149 Å), and is 8.2 Å thick, with its lowest 45% of atoms held. It has narrow (110) terraces, between close-packed steps. In rev-vdW-DF2's tests of this slab with Cl, CO and an adatom, a finer k-mesh than the energies' moved an energy of adsorption by up to 0.02 eV (0.9%), a wider cell (where the site was the same) by 0.010 eV (0.5%), and more held layers by 0.007 eV (0.4%), where the percentages are of those energies' mean size.", "method": "Plane-wave PAW DFT in our DFT code. rev-vdW-DF2 made the structures and vibrations, from starts that learned potentials proposed, and r²SCAN+rVV10, optB88-vdW and RPBE are single points on those structures. optB88-vdW is close kin to rev-vdW-DF2, so their agreement shows little. RPBE has no dispersion, so it binds large fragments too weakly, to the slab and to each other. A star marks what is adsorbed. Energies are electronic, with no zero-point energy unless they say so. PET-MAD ran with D3 dispersion. The slab is Mo66, with its lowest 30 atoms held, in a cell of 1.11 nm² by 27.5 Å, with a dipole correction. Its k-mesh is 2×2 shifted for structures and 3×3 for energies, which are extrapolated from a Gaussian smearing of 0.2 eV. Each energy had a search for lower electronic states. rev-vdW-DF2's also tested for a magnet, and the other methods have spin only where it found one. In a bond or a structure the slab's atoms are marked (s) and the layer's (l), and z is from the slab's highest atom under the layer alone. Atoms count as bonded within 1.22 times the sum of their covalent radii plus 0.1 Å, and hollows of different stacking aren't told apart. Wavenumbers are with the slab held still, so by the reduced mass the stretch of a bond to one of its atoms is too low, by up to about half where that atom is much the lighter. The layer is held still too, so the stretch of a heavy atom's bond to one of its light atoms can be several times too low. The layer serves as the surface. Its atoms stay near their places in the lowest arrangement found in which all touch the slab, and none of the slab's moves by over about 1.8 Å. Each energy is taken against that layer alone. Whatever the equation names is added to the whole layer. Whether such a layer would form, or last at a process's temperature, isn't tested here.", "the_layer_alone_in_rev-vdW-DF2": {"copies_by_their_bonds": {"B to 3 Mo": 10, "B to 4 Mo": 6, "B to 5 Mo": 2}, "contacts_of_bonding_length_between_copies": {"B–B": 26}, "it_rebuilds_the_face": "It moves atoms of the slab by up to about 1.2 Å."}, "known_errors": ["Against 9 binding energies of H, O and small molecules on Ru, Rh and Ir, derived from measurements, the mean absolute error was 0.33 eV (29% of the mean size) in rev-vdW-DF2, 0.49 (43%) in r²SCAN+rVV10, 0.33 (29%) in optB88-vdW and 0.29 (25%) in RPBE. In rev-vdW-DF2, all of them were too strong. RPBE's error is mostly that of NH₃ and two alkanes, which it binds too weakly or not at all. In rev-vdW-DF2, 7 differences between them of over 0.2 eV (0.61 on average) were 25% off, and 100% had the right sign. So rev-vdW-DF2 missed our pass mark (0.2 eV and 25%, with differences under 50% off and 85% right in sign). Trends between faces are barely tested. No measured case had a halogen, a precursor or a large ligand, or was on Mo or a compound.", "In all 26 whole reactions that were checked against tabulated enthalpies (of metal halides, carbonyls and RuO₄), all four methods put the way from the gaseous precursor to the film too far uphill, by a mean 1.6 to 1.9 eV a molecule (47% to 57% of the mean size). Their spread doesn't show this error, and how it's shared among the steps is unknown.", "That check is of clean faces. Among spectators only two values were checked, water's binding among O on Ru and CO's barrier to burning among O on Rh (with 0.44 of a layer, against the measured 0.5), and the mean absolute error was 0.18 eV (20% of the mean size) in rev-vdW-DF2, 0.33 (37%) in r²SCAN+rVV10, 0.18 (21%) in optB88-vdW and 0.27 (30%) in RPBE. These are too few for a pass.", "A lower arrangement may exist. A fragment that is no step's reactant has seldom had such a start.", "Of 161 random states and tops on covered faces, a search twice as long from another seed found one lower by over 0.1 eV for 29 (18%), by 1.12 eV at most, and only a higher one for 25. It found one for 1 of the 2 that had none.", "In 14 random cases with no spin in the narrower cells, VASP's r²SCAN+rVV10 gave the saddles' heights over their two ends within 0.008 eV of this program's on average (1.0% of their mean size), and 0.04 eV at worst."], "search": "The learned potential PET-MAD relaxed 112 starts, and then 96 changes to the lowest. The starts brought the free molecule down onto the layer, and as that could bond its centre to the surface, 72 more were docked. Another learned potential relaxed the lowest again, with more starts. DFT relaxed 3 of the proposed structures.", "reaction": "MoO2Cl2(g) → MoO2Cl2*", "its_energy_eV": {"covered": {"rev-vdW-DF2": -3.42, "r²SCAN+rVV10": -3.6, "optB88-vdW": -3.46, "RPBE": -1.89, "range": "1.71 eV, 55% of their mean size (0.18 eV without RPBE)", "signs": "agree"}, "clean": {"rev-vdW-DF2": -6.17, "r²SCAN+rVV10": -6.82, "optB88-vdW": -6.09, "RPBE": -4.15}}, "rise_from_the_clean_face_eV": {"rev-vdW-DF2": 2.74, "r²SCAN+rVV10": 3.21, "optB88-vdW": 2.64, "RPBE": 2.26, "range": "0.95 eV, 35% of their mean size (0.57 eV without RPBE)", "signs": "agree"}, "in_rev-vdW-DF2": {"bonded": "Mo to 2 B and 2 Mo; Cl to 1 Mo; O to 1 B; O to 1 Mo", "bonded_on_the_clean_face": "Mo to 6 Mo; Cl to 1 Mo; Cl to 2 Mo; O to 2 Mo (×2)", "bonds_to_the_slab_Å": {"Mo1–B(l)": [2.25, 2.52], "Mo1–Mo(s)": [2.81, 3.0], "Cl2–Mo(s)": [2.38], "O4–B(l)": [1.38], "O5–Mo(s)": [2.08]}, "own_bonds_Å": {"Mo1–Cl2": 2.5, "Mo1–Cl3": 2.31, "Mo1–O4": 1.94, "Mo1–O5": 1.79}, "bader_charge_e": -1.3, "bader_charges_e": {"Mo1": 1.83, "Cl2": -0.49, "Cl3": -0.48, "O4": -1.28, "O5": -0.89}, "work_function_eV": {"the_layer_alone": 5.0, "with_it": 5.76}, "structure_Å": "Mo1 0.00 0.00 1.99; Cl2 2.05 1.25 2.66; Cl3 0.02 -0.63 4.21; O4 -1.21 -1.48 1.71; O5 -1.07 1.38 1.61; Mo(s) -0.54 1.79 -0.36; Mo(s) 2.10 0.83 0.32; B(l) 0.30 -0.26 -0.50; B(l) 1.26 -1.22 0.58; B(l) -1.57 -2.11 0.53"}, "doubts": ["Some of these results are doubtful; see the notes after them."], "notes_on_the_results": {"doubts": ["On PET-MAD 27 of 112 starts of MoO2Cl2* broke up, so it may split as it lands. Its state is only the lowest that stayed whole.", "In rev-vdW-DF2 2 of 5 starts of MoO2Cl2* on the clean face didn't stay as they were. The lowest of those became MoO2Cl* + Cl*, 0.04 eV above the given state, which may be short-lived.", "On PET-MAD 71 of 112 starts of MoO2Cl2* on the clean face broke up, so it may split as it lands. Its state is only the lowest that stayed whole."]}, "run_times": ["a search for a fragment's layers with the learned potential PET-MAD (92 atoms): 2,033 s on 16 vCPUs (AMD EPYC).", "anneals by molecular dynamics, and relaxations with a learned potential, and not DFT (84 atoms): 122 s on one shared H100.", "relaxations with a learned potential, and not DFT, 2 runs (84 to 89 atoms): 2 to 18 s each on one shared H100.", "rev-vdW-DF2 relaxation of a slab in our DFT code, 8 runs (84 to 89 atoms): 94 to 731 s each on 16 vCPUs (AMD EPYC, Intel Xeon).", "rev-vdW-DF2 single point on a slab in our DFT code, with a search for lower electronic states, 4 runs (84 to 89 atoms): 67 to 704 s each on 16 vCPUs (Intel Xeon).", "a search for a fragment's poses with the learned potential PET-MAD (89 atoms): 1,005 s on 16 vCPUs (AMD EPYC).", "r²SCAN+rVV10 single point on a slab in our DFT code, with a search for lower electronic states, 2 runs (84 to 89 atoms): 250 to 759 s each on 16 vCPUs (AMD EPYC, Intel Xeon).", "optB88-vdW single point on a slab in our DFT code, with a search for lower electronic states, 2 runs (84 to 89 atoms): 71 to 102 s each on 16 vCPUs (AMD EPYC).", "RPBE single point on a slab in our DFT code, with a search for lower electronic states, 2 runs (84 to 89 atoms): 118 to 131 s each on 16 vCPUs (Intel Xeon).", "rev-vdW-DF2 force constants of an adsorbate by finite differences in our DFT code (89 atoms): 568 s on 16 vCPUs (AMD EPYC)."]}